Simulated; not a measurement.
{"formula": "Ca3B2N4", "space_group": "Pnnm", "property": "Bader charges", "method": {"name": "r²SCAN, with Bader's analysis of the density", "program": "our DFT code", "known_error": "In our tests on over 100 crystals, our DFT code's and VASP's mean charges of an element differed by 0.01 e in the median, and by about 0.3 e at most, in perchlorates, where our DFT code's match a calculation with all the electrons."}, "notes": ["Sites are numbered by element in the order of the structure's list, and are given only where an element's atoms differ by 0.05 e or more.", "A Bader charge is not an oxidation state: in a salt it's usually smaller, and in an alloy it also counts how the atoms share the space.", "Our own script averages the atoms' charges, and gives any maximum of the density on a bond between two like atoms of a non-metal or metalloid to those atoms.", "The remaining notes are on the crystal's structure and ground state.", "The gap in r²SCAN is typically 20 to 30% too narrow, by our tests."], "structure": {"cell": {"a": 7.354, "b": 10.429, "c": 10.191}, "sites": [["Ca", "2a", 0, 0, 0], ["Ca", "2b", 0, 0, 0.5], ["Ca", "2c", 0, 0.5, 0], ["Ca", "4g", 0.2471, 0.2416, 0], ["Ca", "8h", 0.0096, 0.7394, 0.2536], ["B", "4g", 0.259, 0.7399, 0], ["B", "8h", 0.238, 0.0043, 0.2553], ["N", "4g", 0.0773, 0.7457, 0], ["N", "4g", 0.4392, 0.728, 0], ["N", "8h", 0.2067, 0.1031, 0.1762], ["N", "8h", 0.2337, 0.4082, 0.1602]], "relaxed_in": "r²SCAN", "starting_structure": "a calculated one from the Alexandria database"}, "values": {"mean_charges_e": {"Ca": 1.54, "B": 2.13, "N": -2.22}, "charges_of_unlike_sites_e": {"Ca1": 1.57, "Ca2": 1.55, "Ca3": 1.54, "Ca4": 1.51, "Ca5": 1.55}, "mean_basin_volumes_Å3": {"Ca": 12.6, "B": 3.5, "N": 21.1}}, "ground_state": {"method": "r²SCAN", "program": "our DFT code", "energy_above_hull_meV_per_atom": 0, "magnetic_order": "none"}, "run_times": {"this_property": ["Our DFT code, r²SCAN single point with Bader charges (54 atoms, 54 k-points): 30 s on 16 vCPUs (AMD EPYC)."]}}